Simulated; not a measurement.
{"formula": "Pt", "space_group": "Fm-3m", "property": "relaxed structure and ground state", "method": {"name": "r²SCANh", "program": "dft", "in_general": "The crystal is relaxed with density functional theory in a plane-wave PAW code, using r²SCANh, a hybrid of r²SCAN with a tenth of exact exchange, with spin. DFT starts from a learned potential's guess (PET-MAD or PET-OMat) where that lies near the starting structure, and from the starting structure too where the guess goes far. A few collinear magnetic orders are tried wherever a moment survives, and the relaxation keeps the starting symmetry unless such an order lowers it. All this is at 0 K, for perfectly ordered crystals, without zero-point energy, spin–orbit coupling, a Hubbard U or long-range dispersion forces. Here r²SCAN relaxes each crystal first and searches its magnetic orders. r²SCANh then relaxes it again on a coarser k-mesh, and its energy is corrected to the usual mesh by the change that r²SCAN shows between the two. That leaves an error of about 2 meV per atom in an insulator, and up to 20 in a metal. Where both functionals give a crystal no moments and a gap of over 0.15 eV, and r²SCAN shows that the coarser mesh displaces its structure, that is corrected in the same way.", "caveats": ["In a magnetic alloy or element, r²SCANh has several states of the d orbitals, and one of lower symmetry may lie below this one. In our tests in HSE06 one did in four of eight such metals, by 0.04 to 0.21 eV per atom."]}, "notes": ["In a magnetic alloy or element, r²SCANh has several states of the d orbitals, and one of lower symmetry may lie below this one. In our tests in HSE06 one did in four of eight such metals, by 0.04 to 0.21 eV per atom.", "r²SCANh began from r²SCAN's result, and ran on a coarser k-mesh. Its energy is corrected to the usual mesh by the change that r²SCAN shows between the two, which in a metal leaves it uncertain by 5 to 20 meV per atom."], "structure": {"cell": {"a": 3.935}, "sites": [["Pt", "4a", 0, 0, 0]], "relaxed_in": "r²SCANh", "starting_structure": "a measured one from the Crystallography Open Database", "before_relaxation": {"space_group": "Fm-3m", "cell": {"a": 3.922}, "sites": [["Pt", "4a", 0, 0, 0]]}}, "values": {"volume_Å3_per_atom": 15.24, "density_g_per_cm3": 21.26, "formation_energy_eV_per_atom": 0.0, "band_gap_eV": 0.0, "magnetic_order": "ferromagnetic", "net_spin_moment_μB_per_formula_unit": 0.53, "largest_atomic_spin_moment_μB": 0.56}, "measured": ["Measured at an unlisted temperature: a = 3.922 Å (Ochi et al., Inorganic Chemistry, 2013; COD 4334349). The relaxed volume is 1.0% larger."], "notes_on_the_results": {"notes": ["Relaxed Pt: space group Fm-3m, 1 atom in the primitive cell, 15.24 Å³ per atom, 21.26 g/cm³", "Neighbours: Pt has 12 Pt at 2.78 Å [cuboctahedron].", "Formation energy: 0.000 eV per atom, from fcc Pt (space group Fm-3m, ferromagnetic in the lowest state that our search found in r²SCANh, unlike the real metal).", "Magnetism: ferromagnetic, with a net moment of 0.53 μB per formula unit (μ₀M = 0.405 T). The moments within atomic spheres, whose radii are about 0.4 of each atom's shortest bond and so grow with it, are Pt 0.56 μB. r²SCAN gives smaller moments or none. These came from a start with parallel high spins in r²SCANh, which ended 25 meV per atom below its run from r²SCAN's state, before any atom moved. Opposed spins of that size weren't tried, so they may lie lower.", "r²SCAN had relaxed the crystal to 15.29 Å³ per atom.", "Band gap (r²SCANh): none, so it is a metal."]}, "run_times": {"this_calculation": ["r²SCAN single point, 10 runs: from 1 s (1 atom, 15×15×15 k-mesh, light settings) to 12 s (2 atoms, 1,728 k-points, spin-polarised, light settings) on 4 vCPUs (Intel Xeon), summing to 64 s.", "r²SCAN relaxation, 2 runs (1 atom): 5 s (18×18×18 k-mesh, 5 steps) and 8 s (24×24×24 k-mesh, 4 steps) on 4 vCPUs (Intel Xeon).", "r²SCANh single point, 3 runs (1 atom, 14×14×14 k-mesh): from 17 s to 83 s (spin-polarised) on 16 vCPUs, summing to 2.2 min.", "r²SCANh relaxation (1 atom, 14×14×14 k-mesh, spin-polarised, 4 steps): 2.4 min on 16 vCPUs (AMD EPYC).", "Together these used 78 vCPU-minutes."]}}